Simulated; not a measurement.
{"formula": "Y2Ni4RuGa3", "space_group": "P-4m2", "property": "Bader charges", "method": {"name": "r²SCAN, with Bader's analysis of the density", "program": "our DFT code", "known_error": "In our tests on over 100 crystals, our DFT code's and VASP's mean charges of an element differed by 0.01 e in the median, and by about 0.3 e at most, in perchlorates, where our DFT code's match a calculation with all the electrons."}, "notes": ["Sites are numbered by element in the order of the structure's list, and are given only where an element's atoms differ by 0.05 e or more.", "A Bader charge is not an oxidation state: in a salt it's usually smaller, and in an alloy it also counts how the atoms share the space.", "Our own script averages the atoms' charges, and gives any maximum of the density on a bond between two like atoms of a non-metal or metalloid to those atoms.", "Electrons between the atoms, as in an electride, count as an atom's unless the density has a maximum there."], "caution": "The crystal's structure or ground state is in some doubt; see the notes after the results.", "values": {"mean_charges_e": {"Y": 1.74, "Ni": -0.61, "Ru": -0.58, "Ga": -0.15}, "charges_of_unlike_sites_e": {"Ni1": -0.49, "Ni2": -0.47, "Ni3": -0.75, "Ga1": 0.07, "Ga2": -0.27}, "mean_basin_volumes_Å3": {"Y": 14.9, "Ni": 15.4, "Ru": 18.9, "Ga": 15.8}}, "structure": {"cell": {"a": 3.914, "c": 10.287}, "sites": [["Y", "2g", 0, 0.5, 0.2516], ["Ni", "1a", 0, 0, 0], ["Ni", "1b", 0.5, 0.5, 0], ["Ni", "2g", 0, 0.5, 0.6392], ["Ru", "1c", 0.5, 0.5, 0.5], ["Ga", "1d", 0, 0, 0.5], ["Ga", "2g", 0, 0.5, 0.8701]], "relaxed_in": "r²SCAN", "starting_structure": "a calculated one from the Alexandria database"}, "ground_state": {"method": "r²SCAN", "program": "our DFT code", "energy_above_hull_meV_per_atom": 49, "magnetic_order": "ferrimagnetic", "kind_of_order_is_decided_in_this_method": false}, "notes_on_the_results": {"notes": ["The remaining notes are on the crystal's structure and ground state.", "DFT often gives a metal weak moments that the real one lacks, so this one's may not be real."]}, "run_times": {"this_property": ["Our DFT code, r²SCAN single point with Bader charges (10 atoms, 648 k-points, spin-polarised): 64 s on 16 vCPUs (AMD EPYC)."]}}